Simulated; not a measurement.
{"formula": "Ni5P6TeO24", "space_group": "R3", "property": "altermagnetism and spin splitting", "method": {"name": "r²SCAN+U (U = 2.4 eV on Ni)", "program": "dft", "known_error": "Its classing of a given order agreed with a second analysis for all 137 antiferromagnets in our tests, so it is as sure as the calculated order and structure."}, "notes": ["The values leave out spin–orbit coupling.", "The remaining notes are on the crystal's structure and ground state.", "In our tests on oxides of divalent Mn or Ni, the gap in r²SCAN with a U was mostly too narrow, by up to 1.8 eV.", "r²SCAN+U can choose the wrong magnetic order, or give one to a crystal that really has none."], "caution": "The crystal's structure or ground state is in some doubt; see the notes after the results.", "structure": {"cell": {"a": 8.508, "c": 20.434}, "sites": [["Ni", "3a", 0, 0, 0], ["Ni", "3a", 0, 0, 0.1351], ["Ni", "3a", 0, 0, 0.3556], ["Ni", "3a", 0, 0, 0.496], ["Ni", "3a", 0, 0, 0.6374], ["P", "9b", 0.008, 0.7122, 0.2437], ["P", "9b", 0.0395, 0.3688, 0.4093], ["Te", "3a", 0, 0, 0.8526], ["O", "9b", 0.0086, 0.8006, 0.1804], ["O", "9b", -0.0076, 0.7973, 0.3051], ["O", "9b", -0.0024, 0.8273, 0.5711], ["O", "9b", 0.0166, 0.8404, 0.917], ["O", "9b", 0.1336, 0.4763, 0.4758], ["O", "9b", 0.1537, 0.4929, 0.0915], ["O", "9b", 0.169, 0.4569, 0.3537], ["O", "9b", 0.1756, 0.47, 0.7329]], "relaxed_in": "r²SCAN+U (U = 2.4 eV on Ni)", "starting_structure": "a calculated one from the Alexandria database"}, "values": {"is_altermagnet": false, "largest_spin_moment_within_a_sphere_μB": 1.79}, "ground_state": {"method": "r²SCAN+U", "program": "dft", "energy_above_hull_meV_per_atom": 111, "magnetic_order": "antiferromagnetic"}, "notes_on_the_results": {"notes": ["In the calculated order, spins are parallel out to 2.89 Å, and opposed in all of the Ni2–Ni3 pairs at 4.50 Å and in none of the Ni1–Ni3 pairs at 4.93 Å. An element's sites are numbered as they come in the structure. The real crystal's pattern can be another.", "It isn't an altermagnet, since a translation takes one spin's atoms to the other's, which makes the two spins' bands the same at every k-point. None of the orders that were searched is one.", "The remaining notes are on the crystal's structure and ground state.", "The ground state's band edges weren't searched for again with spin–orbit coupling, so its gap with that may be too wide."]}}